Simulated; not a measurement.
{"formula": "Rb2AgCuBr4Cl2", "space_group": "I4/mmm", "property": "optical response and colour of a metal", "method": {"name": "r²SCAN+U+rVV10 (U = 3 eV on Cu)", "program": "dft", "known_error": "In our tests on 21 metals, its reflectance near 633 nm missed the measured one by 4 percentage points in the median, but by 19 to 28 in copper, TiN and AuAl₂, and in an earlier test by 38 in VN."}, "notes": ["The spectrum is that of independent particles, without local fields or spin–orbit coupling. The free electrons' damping isn't calculated, but taken as 0.1 eV. The transitions between bands are smeared by 0.1 eV, and their lifetimes, which would smooth peaks and dips, are left out.", "A reflectance is a flat surface's at normal incidence, and the colour is that of its mirror reflection in daylight. They and ε are means over polarisations. The film is free-standing and has that mean ε, and the sunlight is AM1.5G. The sphere is far smaller than the wavelength, and a value for a range is a mean over photon energy. The dip is the lowest clear local minimum from 390 to 750 nm, and its place is only rough.", "The lowest plasmon is taken as the first energy at which ε₁ rises through zero with an ε₂ under 2, or under 5 if that zero is sharp. The strongest peak of energy loss can lie far higher."], "caution": "The crystal's structure or ground state is in some doubt; see the notes after the results.", "values": {"unscreened_plasma_energy_of_free_electrons_eV": 1.81, "least_unscreened_plasma_energy_over_polarisations_eV": 1.19, "polarisation_of_plasmon_and_onset": "across c", "lowest_plasmon_eV": 1.92, "interband_onset_eV": null, "width_of_clear_window_above_plasmon_eV": 0.0, "reflectance_percent": {"450 nm": 6, "550 nm": 14, "633 nm": 16, "650 nm": 20}, "permittivity_at_633_nm": {"ε1": 0.33, "ε2": 1.9}, "dip_in_reflectance": {"wavelength_nm": 400, "reflectance_percent": 2}, "interband_ε2": {"0.5 eV": 32, "0.75 eV": 16, "1 eV": 6.9, "1.25 eV": 7.3, "1.5 eV": 3.9, "2 eV": 1.9, "3 eV": 0.35, "5 eV": 0.81}, "colour_CIELAB": {"L*": 44, "a*": 0, "b*": 22, "C*": 22}, "sunlight_absorbed_by_an_opaque_piece_percent": 64, "daylight_through_a_10_nm_film_percent": 82, "width_of_hyperbolic_range_eV": 0.34, "absorption_of_a_small_sphere_in_water_um2_per_um3": {"400 to 700 nm": 18, "700 to 1350 nm": 30}, "mean_interband_ε2_from_800_to_2500_nm": 12}, "structure": {"cell": {"a": 7.33, "c": 10.207}, "sites": [["Rb", "4d", 0, 0.5, 0.25], ["Ag", "2a", 0, 0, 0], ["Cu", "2b", 0, 0, 0.5], ["Br", "8h", 0.2655, 0.2655, 0], ["Cl", "4e", 0, 0, 0.2369]], "relaxed_in": "r²SCAN+U+rVV10 (U = 3 eV on Cu)", "starting_structure": "a calculated one from the Open Quantum Materials Database"}, "ground_state": {"method": "r²SCAN+U+rVV10", "program": "dft", "energy_above_hull_meV_per_atom": 22, "magnetic_order": "none"}, "notes_on_the_results": {"notes": ["The free electrons' plasma energy is 1.81 eV (2.0 across c and 1.2 along c). The plasmon is given for light polarised across c, where the crystal conducts best. That polarisation's ε₁ first rises through zero at 0.32 eV, but with an ε₂ of 30 that is too damped to count as a plasmon. The lowest zero that is sharp, or has little loss, is the plasmon at 1.92 eV. By axis, the lowest plasmons are: 1.92 eV (a zero at 0.32 eV is too damped) across c and none under 8 eV (a zero at 0.37 eV is too damped) along c.", "Up to 8 eV, the mean ε₂ of the transitions between bands has a local peak of 35 at 0.6 eV. For light polarised across c, the ε₂ of the transitions between bands is already over 1 at 0.3 eV, the lowest energy that is looked at, so no onset is given. But it falls under 1 higher up. Counting only energies below 5 eV, it stays there longest from 2.79 eV, and that stretch ends at 5.11 eV. It is over 1 at the plasmon, so no clear window, in which it would stay under 1, opens there.", "At 633 nm, depending on the polarisation, it reflects 14% across c and 20% along c, a contrast of 6 points.", "Between 0.5 and 5 eV, a small sphere of it in water absorbs with its most prominent peak at 1.63 eV, where its cross-section for each volume is 85 μm² per μm³ and ε is −3.1 + 1.4i for the polarisation that absorbs most. The sphere's plasmon needs ε₁ near −3.5 and a small ε₂.", "From 0.76 eV to 1.10 eV the crystal is hyperbolic: ε₁ is negative for one polarisation and positive for another, and in both larger in size than ε₂. The loss matters least at 0.88 eV, where ε is −16 + 11i across c and 7.6 + 3.0i along c. Its lower end is set by the negative ε₁, and just beyond it ε is −23 + 24i across c. Its upper end is set by the positive ε₁, and just beyond it ε is 9.9 + 11i along c.", "The remaining notes are on the crystal's structure and ground state.", "The crystal comes out as a metal with its U, which suits insulators: a U favours moments, and an order of charges or orbitals that would open a gap can be missed."]}, "run_times": {"this_property": ["r²SCAN+U+rVV10 single point with independent-particle optics (10 atoms, 7×7×7 k-mesh, 125 bands, k·p interpolation between the k-points): 78 s on 4 vCPUs (Intel Xeon)."]}}